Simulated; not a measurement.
{"formula": "RbK2Ag3Bi2", "space_group": "R-3m", "property": "refractive index and optical absorption", "method": {"name": "r²SCAN with spin–orbit coupling, by independent particles, with the shift that would give HSE06's gap without the coupling, and without excitons, local fields or phonons", "program": "dft", "known_error": "In our tests it missed 15 measured gaps of compounds of Tl, Pb or Bi by 0.4 eV on average, mostly too low, and eight refractive indices were 4% too high."}, "notes": ["Each transition is smeared by 0.1 eV, which limits how well an onset is placed.", "The remaining notes are on the crystal's structure and ground state.", "The gap in r²SCAN+rVV10 is typically 20 to 30% too narrow, by our tests.", "With spin–orbit coupling a gap in r²SCAN+rVV10 is usually too narrow, so it needn't be nearer the real one than the gap without."], "structure": {"cell": {"a": 6.173, "c": 23.08}, "sites": [["Rb", "3a", 0, 0, 0], ["K", "6c", 0, 0, 0.4163], ["Ag", "9d", 0.5, 0, 0.5], ["Bi", "6c", 0, 0, 0.2601]], "relaxed_in": "r²SCAN+rVV10", "starting_structure": "a calculated one from the Open Quantum Materials Database"}, "values": {"refractive_index_at_long_wavelengths": 3.14, "electronic_permittivity": 9.85, "refractive_index_at_589_nm": 4.5, "refractive_index_at_589_nm_by_polarisation": {"across c": 4.26, "along c": 4.95}, "birefringence_at_long_wavelengths": 0.146, "birefringence_at_589_nm": 0.682, "abbe_number": null, "onset_of_direct_absorption_at_1_per_μm_eV": 1.22, "onset_above_band_gap_eV": 0.08, "onset_of_direct_absorption_at_10_per_μm_eV": 1.88, "direct_absorption_at_589_nm_per_μm": 29, "efficiency_of_an_ideal_solar_cell_0.5_μm_thick_by_direct_absorption_percent": 30.1}, "ground_state": {"method": "r²SCAN+rVV10", "program": "dft", "energy_above_hull_meV_per_atom": 0, "magnetic_order": "none"}, "notes_on_the_results": {"notes": ["Every transition is moved up by 0.24 eV, which without the coupling would make the least direct gap 1.49 eV, as in HSE06. The coupling narrows r²SCAN's least direct gap by 0.33 eV, to 0.93 eV, which the shift makes 1.16 eV. It narrows r²SCAN's band gap by 0.33 eV, and the same change turns the 1.47 eV in HSE06 into 1.14 eV.", "Some polarisation reaches 1 per μm at 1.19 eV, and at 1.75 eV all of them do, a spread of 0.57 eV. By axis, it is first reached at 1.19 eV across c and 1.75 eV along c.", "Up to 8 eV, the mean ε₂, smoothed by 0.1 eV, has a peak of 18 at 2.6 eV.", "Light of 589 nm lies above the direct gap, so the index there is the real part of a complex one, which we haven't tested and which can change fast with the wavelength. The mean index doesn't rise from 656 nm to 486, where it is 4.37 and 3.77, so it has no Abbe number.", "Sunlight (AM1.5G) offers 42.8 mA/cm² above the band gap of 1.14 eV, of which a film 500 nm thick on a mirror, with no reflection at its front, absorbs 38.6. With only the radiative loss of a perfect absorber with that gap, a film's efficiency would be 30.1%.", "Without the coupling, by the same functional and shift, absorption would reach 1 per μm at 1.50 eV, which is 0.03 eV above its band gap of 1.47 eV; the spread between polarisations would be 0.45 eV; at 589 nm the absorption would be 20 per μm and the index 4.67; a film's efficiency would be 30.4%."]}, "run_times": {"this_property": ["r²SCAN single point, 2 runs (8 atoms): 8 s (49 k-points) and 10 s (196 k-points) on 4 vCPUs (AMD EPYC).", "r²SCAN single point with band energies, 2 runs (8 atoms, 49 k-points): 5 s (bands at 20 k-points) and 17 s (bands at 48 k-points) on 4 vCPUs.", "HSE06 single point with band energies (8 atoms, 108 k-points, bands at 3 k-points): 31 s on 16 vCPUs (AMD EPYC).", "r²SCAN+SOC single point with band energies (8 atoms, 49 k-points, with a search for the band edges over many further k-points): 12 s on 16 vCPUs (Intel Xeon).", "r²SCAN+SOC single point with independent-particle optics (8 atoms, 196 k-points, 5,292-point k-mesh for the optics, 204 bands): 8.0 min on 16 vCPUs (AMD EPYC).", "r²SCAN single point with independent-particle optics (8 atoms, 196 k-points, 5,292-point k-mesh for the optics, 102 bands): 58 s on 16 vCPUs (AMD EPYC).", "r²SCAN single point with independent-particle optics (8 atoms, 108 k-points, 102 bands, k·p interpolation between the k-points): 48 s on 4 vCPUs (AMD EPYC).", "Together these used 2.7 vCPU-hours."]}}